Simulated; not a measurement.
{"formula": "YAuIn2", "space_group": "P4/mmm", "property": "Mössbauer parameters", "of": {"nucleus": "197Au"}, "method": {"name": "r²SCAN", "program": "dft", "known_error": "Those of linear gold(I) were 11 to 38% too small, and those of square-planar gold(III) up to 1.9 mm/s off, most of all where the measured one is near zero."}, "notes": ["Spin–orbit coupling is left out, which can move the gradients at and beside Au and In. In our tests it moved some heavy elements' by next to nothing, and Bi's in Bi₂Se₃ by over half.", "The line was fitted to shifts from −1.47 to +2.45 mm/s, so one outside that range may be further off."], "caution": "The crystal's structure or ground state is in some doubt; see the notes after the results.", "structure": {"cell": {"a": 4.463, "c": 4.558}, "sites": [["Y", "1a", 0, 0, 0], ["Au", "1c", 0.5, 0.5, 0], ["In", "2e", 0, 0.5, 0.5]], "relaxed_in": "r²SCAN", "starting_structure": "a calculated one from the Alexandria database"}, "values": {"sites": {"Au": {"isomer_shift_mm_per_s": null, "quadrupole_splitting_mm_per_s": 0.33, "Vzz_1e21_V_per_m2": 3.1, "asymmetry": 0, "Vzz_axis": "along c"}}}, "ground_state": {"method": "r²SCAN", "program": "dft", "energy_above_hull_meV_per_atom": 96, "magnetic_order": "none"}, "notes_on_the_results": {"notes": ["The parameters are for atoms at rest. Velocities are for the γ ray of 77.3 keV. The splitting has the sign of eQVzz, for the ground level's tabulated quadrupole moment Q of +547 mb (Stone, IAEA, INDC(NDS)-0833, 2021).", "At Au the isomer shift comes out as +3.68 mm/s.", "At Au, a coarser mesh of k-points changes the quadrupole splitting by 0.02 mm/s.", "By Löwdin's projections in the DFT code, Au's d orbitals hold 9.63 electrons, and dxy + dx²−y² − (dxz + dyz)/2 − dz² is −0.04, with z along the axis of Vzz. These counts move charge from anions to cations, so they compare only between sites with like neighbours, and to about 0.03 electron. A positive imbalance makes Vzz more positive, but uneven p orbitals, which aren't counted, often outweigh it.", "The isomer shift is against a source in Pt, from the density at the nucleus by a straight line that is fitted to the measured shifts of 12 sites. It misses those by nearly a fifth of their range, so the shift isn't given as a value.", "The remaining notes are on the crystal's structure and ground state.", "Another structure of this formula, one from Alexandria in space group I4/mmm, lies 62 meV per atom below the crystal."]}, "run_times": {"this_property": ["r²SCAN single point with electric field gradients (4 atoms, 11,016 k-points): 66 s on 4 vCPUs (Intel Xeon).", "r²SCAN single point with electric field gradients on a coarser k-mesh as a check (4 atoms, 4,312 k-points): 15 s on 4 vCPUs (AMD EPYC).", "r²SCAN single point (4 atoms, 2,304 k-points): 29 s on 4 vCPUs (Intel Xeon).", "Together these used 7.3 vCPU-minutes."]}}